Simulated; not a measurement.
{"formula": "Ca2RuO4", "space_group": "Cmce", "property": "band gap", "method": {"name": "HSE06, without phonons or spin–orbit coupling", "program": "dft", "known_error": "In our one test on a magnet of a 4d or 5d metal HSE06's gap was about 2 eV wider than the measured one, and in 44 magnetic insulators of 3d metals it missed by 0.7 eV on average."}, "notes": ["The least direct gap is taken within one spin.", "Coordinates of k are in the reciprocal axes of the conventional cell.", "The remaining notes are on the crystal's structure and ground state.", "A real form can lie above another if it is made at high pressure or temperature. DFT can also misrank two forms, as r²SCAN puts rutile above anatase, and hcp Co above bcc.", "Without a U, r²SCAN can turn an insulating oxide or halide with moments into a metal.", "r²SCAN can give a metal moments that are too large, or that the real one lacks, and can choose the wrong order."], "caution": "Some of these results are doubtful; see the notes after them.", "structure": {"cell": {"a": 12.458, "b": 5.284, "c": 5.285}, "sites": [["Ca", "8d", 0.3471, 0, 0], ["Ru", "4a", 0, 0, 0], ["O", "8d", 0.1653, 0, 0], ["O", "8f", 0, 0.1836, 0.3162]], "relaxed_in": "r²SCAN", "starting_structure": "a calculated one from the Materials Project"}, "values": {"band_gap_eV": 0.13, "gap_type": "indirect", "valence_top_at": "zone-boundary point k = (1, 0, 0.5)", "conduction_bottom_at": "Γ", "least_direct_gap_eV": 0.81, "least_direct_gap_at": "Γ"}, "ground_state": {"method": "r²SCAN", "program": "dft", "energy_above_hull_meV_per_atom": 29, "band_gap_eV": 0.0, "magnetic_order": "ferromagnetic", "kind_of_order_is_decided_in_this_method": false}, "notes_on_the_results": {"notes": ["Both edges belong to the minority spin.", "HSE06 was started in more than one way, since it can stay in whichever state of an open shell it begins with.", "The run that is given began from a filling of the orbitals that a search in PBEsol+U had found, with a U on the d or f orbitals in its semilocal first stage alone.", "It ends 0.8 meV per atom below the state that HSE06 reaches from r²SCAN's moments alone, on the same structure.", "Its orbitals have less symmetry than the structure, which wasn't relaxed in that state.", "A distortion would probably widen the gap, and an edge may lie at only some of the k-points that the structure makes equivalent.", "Another state of the electrons lies only 0.8 meV per atom above this one in HSE06, and has no gap, so the result hangs on a very small difference in energy.", "HSE06 can hold up moments and open a false gap in a compound of a 4d or 5d metal that is really a metal, as many ruthenates and molybdates are.", "The remaining notes are on the crystal's structure and ground state.", "Another structure of this formula, a measured one (COD 1526044) in space group Pbca, lies 9 meV per atom below the crystal.", "The magnetic order is undecided, since the lowest states are too close to rank with confidence.", "The ground state leaves out spin–orbit coupling, which is strong on Ru, and can change or remove the moments, and with them the order and any gap."]}, "run_times": {"this_property": ["HSE06 single point with band energies, 4 runs (14 atoms, 90 k-points, spin-polarised): from 3.9 min (bands at 5 k-points) to 12 min (bands at 7 k-points) on 16 vCPUs, summing to 31 min.", "PBEsol+U single point, 7 runs (14 atoms, 3×3×3 k-mesh, spin-polarised): 8 to 31 s each on 4 vCPUs (AMD EPYC), summing to 95 s.", "PBEsol+U search for the lowest filling of the orbitals (14 atoms, 3×3×3 k-mesh, spin-polarised, light settings): 2.6 min on 4 vCPUs (AMD EPYC).", "Together these used 8.5 vCPU-hours."]}}